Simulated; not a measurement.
{"formula": "Be2TeSe", "space_group": "I-42d", "property": "point defect", "of": {"defect": "Ni on Be's site"}, "method": {"name": "r²SCAN supercell at one k-point, searched from several starting structures in PBEsol, corrected for its size, and set against HSE06's band edges", "program": "VASP 6.6.1, with our DFT code for the band edges and the permittivity, and pydefect 0.10.1 for the correction", "known_error": "Twenty-nine levels of Ti to Cu, nearly all in tetrahedral semiconductors, were 0.2 eV from measured ones on average, but both in gaps of over 3.5 eV were 0.8 too high; formation energies were 0.5 eV off for Schottky and Frenkel pairs, nearly all in halides, and a like calculation of neutral oxygen vacancies was 0.8 eV off."}, "notes": ["Where Ni has a partly filled d or f shell, its levels are less sure, since r²SCAN misplaces such a shell.", "The remaining notes are on the crystal's structure and ground state.", "The gap in r²SCAN is typically 20 to 30% too narrow, by our tests.", "With spin–orbit coupling a gap in r²SCAN is usually too narrow, so it needn't be nearer the real one than the gap without."], "caution": "Some of these results are doubtful; see the notes after them.", "structure": {"cell": {"a": 5.412, "c": 10.811}, "sites": [["Be", "8d", 0.2779, 0.25, 0.125], ["Te", "4a", 0, 0, 0], ["Se", "4b", 0, 0, 0.5]], "relaxed_in": "r²SCAN", "starting_structure": "a calculated one from the Alexandria database"}, "values": {"host_band_gap_eV": 2.95, "stable_charges": [1, 0, -1], "transition_levels": [{"charges": "+1/0", "above_valence_band_eV": 0.19, "below_conduction_band_eV": 2.76}, {"charges": "0/-1", "above_valence_band_eV": 1.73, "below_conduction_band_eV": 1.23}], "formation_energy_with_fermi_level_at_valence_band_top_eV": {"+1": 0.69, "0": 0.88, "-1": 2.61, "-2": 5.73}, "formation_energy_with_fermi_level_in_mid_gap_eV": 0.88, "growth_for_these_energies": {"favours_the_defect": "most", "chemical_potentials_from_elements_at_0_K_eV": {"Ni": -0.22, "Be": -0.7}, "in_equilibrium_with": ["the phases into which the crystal would decompose, in its place", "solid BeTe from the Materials Project", "solid NiBe from the Materials Project", "solid NiTe₂ from the Materials Project"]}, "unpaired_electrons": {"+1": 3, "0": 2, "-1": 1}, "capture_of_a_carrier": {"charge_before": -1, "captures": "hole", "zero_phonon_line_eV": 1.73, "relaxation_energy_eV": 0.18, "mean_phonon_energy_meV": 46, "huang_rhys_factor": 3.9, "classical_barrier_to_nonradiative_capture_eV": 3.31, "emission_peak_if_radiative_eV": 1.55, "emission_width_at_300_K_eV": 0.25}}, "ground_state": {"method": "r²SCAN", "program": "our DFT code", "energy_above_hull_meV_per_atom": 28, "magnetic_order": "none"}, "notes_on_the_results": {"notes": ["Charges from +2 to −2 were calculated, in a supercell of 48 atoms whose images lie 10.1 Å apart. There, at one mean-value k-point, away from Γ, VASP relaxed 23 defect structures with PBEsol, and then, with r²SCAN, the best at each charge that the defect held. A relaxation stops, often at its first step in the second functional, once it is predicted to gain under 4 meV more in the first or 8 meV in the second, and that gain is counted. One that runs out of steps may have up to 50 meV left. The size correction (after Kumagai and Oba) uses a static permittivity of 8.0.", "Aligned by the mean electrostatic potential, HSE06's valence-band top lies 0.31 eV below r²SCAN's, and its conduction-band bottom 0.03 eV above r²SCAN's, whose gap is 2.62 eV with the supercell's settings. These values leave out spin–orbit coupling, which narrows the ground state's gap by 0.19 eV. Unless it is said below, a deep level stays put while those edges move, so its depth changes by that edge's shift.", "At a charge of 0, with two unpaired electrons and 76% of the atoms' spin on one Ni, it has 2 Se at 2.36 Å and 2 Te at 2.56 Å, where Be had 2 Se at 2.26 Å and 2 Te at 2.43 Å. At a charge of −1, with one unpaired electron and 88% of the atoms' spin on one Ni, it has 2 Se at 2.36 Å and 2 Te at 2.50 to 2.53 Å, where Be had 2 Se at 2.26 Å and 2 Te at 2.43 Å. At a charge of +1, with three unpaired electrons and 56% of the atoms' spin on one Ni, it has 2 Se at 2.36 Å and 2 Te at 2.52 Å, where Be had 2 Se at 2.26 Å and 2 Te at 2.43 Å.", "These energies put the crystal 28 meV per atom above its competing phases of other formulas, which is within the functional's error, so it is taken as level with them, which narrows the chemical potentials' range or fixes them.", "At a charge of −1 the defect can capture a hole from the valence-band top, which frees 1.73 eV. The atoms then move, by 1.7 amu^½ Å in mass-weighted distance, and give 0.18 eV to phonons, so the emission peaks at 1.55 eV. Of that relaxation, 0.07 eV is the correction for the cell's size, mostly for the ions' polarisation beyond it. The motion and its forces are only those within the cell. By the forces that set off that motion, the phonons' mean energy is 46 meV, and so the Huang–Rhys factor is 3.9. That makes the band 0.21 eV wide at half its height in the cold, and 0.25 eV at 300 K. The two states' parabolas cross 3.3 eV up, which is the classical barrier to capture without light. Any error in HSE06's gap passes into these energies. Stiff modes rule the phonons' mean energy, so the Huang–Rhys factor is a lower bound. This isn't the light of a transition within Ni's own d or f shells, which wasn't calculated. In our tests in GaN, this method's emission peaks were 0.15 to 0.9 eV too low.", "With the Fermi level less than 0.35 eV below the conduction-band bottom its energy is below zero, so it would form until it had pushed the Fermi level back.", "The level (+1/0) lies inside r²SCAN's own valence band, and would leave the gap if it moved with that edge to HSE06's. An electron that might trap itself beside it wasn't sought. Only the nearest neighbours are listed, so longer bonds may be left out. HSE06 often makes so wide a gap too narrow, by a few tenths of an eV or, in the widest, by over 2 eV, so levels may lie further from one edge or both than is given, and one just inside the true gap may be missed. The edges' error also passes into the formation energies of charged states, and of those with a shallow or localised carrier."]}, "run_times": {"this_property": ["Our DFT code, r²SCAN single point (8 atoms, 75 k-points): 6 s on 4 vCPUs (Intel Xeon Platinum 8375C).", "Our DFT code, HSE06 single point with band energies (8 atoms, 75 k-points, bands at 1 k-point): 41 s on 16 vCPUs (AMD EPYC).", "Our DFT code, r²SCAN single point with band energies (8 atoms, 147 k-points, bands at 4 k-points): 9 s on 4 vCPUs (AMD EPYC).", "Our DFT code, r²SCAN DFPT Γ-point phonons, permittivity and Born charges with their ground state (8 atoms, 5×5×5 k-mesh, further k-points of its own for the field's response): 16 s on 16 vCPUs (AMD EPYC).", "pydefect, finite-size charge corrections, 23 runs: 2 to 3 s each on 4 vCPUs, summing to 52 s.", "Its runs, timed or not, include those on the perfect crystal, and any on an element, but not those behind its hull of competing phases."]}}